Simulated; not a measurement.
{"step": "SiH4* → SiH3* + H*", "covered_by": "CO*, 4 in the cell, or 3.0 a nm²", "face": "Mo₃Si(110)", "about": "Part of a network of reactions for the thermal atomic layer deposition of Mo3Si on itself. The slab was cut from the crystal at rev-vdW-DF2's lattice (a = 4.891 Å), and is 6.7 Å thick, with its lowest 44% of atoms held and Si outermost. In rev-vdW-DF2 it had the lowest surface energy of 15 endings of 5 low-index faces that aren't polar, each in its smallest cell, at chemical potentials midway between those of the film's equilibria with its two neighbouring solids. In rev-vdW-DF2's tests of this slab with Cl, CO and an adatom, a finer k-mesh than the energies' moved an energy of adsorption by up to 0.008 eV (0.5%), a wider cell (where the site was the same) by 0.005 eV (0.3%), and more held layers by 0.05 eV (3.1%), where the percentages are of those energies' mean size.", "method": "Plane-wave PAW DFT in our DFT code. rev-vdW-DF2 made the structures and vibrations, from starts that learned potentials proposed, and r²SCAN+rVV10, optB88-vdW and RPBE are single points on those structures. optB88-vdW is close kin to rev-vdW-DF2, so their agreement shows little. RPBE has no dispersion, so it binds large fragments too weakly, to the slab and to each other. A star marks what is adsorbed. Energies are electronic, with no zero-point energy unless they say so. PET-MAD ran with D3 dispersion. The slab is Mo48Si24, with its lowest 32 atoms held, in a cell of 1.35 nm² by 22.5 Å, with a dipole correction. Its k-mesh is 2×2 shifted for structures and 3×3 shifted for energies, which are extrapolated from a Gaussian smearing of 0.2 eV. Each energy had a search for lower electronic states. rev-vdW-DF2's also tested for a magnet, and the other methods have spin only where it found one. In a bond or a structure the slab's atoms are marked (s) and the layer's (l), and z is from the slab's highest atom under the layer alone. Atoms count as bonded within 1.22 times the sum of their covalent radii plus 0.1 Å, and hollows of different stacking aren't told apart. Wavenumbers are with the slab held still, so by the reduced mass the stretch of a bond to one of its atoms is too low, by up to about half where that atom is much the lighter. The layer is held still too, so the stretch of a heavy atom's bond to one of its light atoms can be several times too low. The layer's copies are spectators, and whatever the equation names is added to them. Every structure has that same count, which stay whole on the slab but are arranged anew, and its energy is taken against the layer alone, as its own search arranged it, which needn't be the lowest way. What is added can squeeze the spectators into the rest of a small cell, which can cost more than on a wide face at this coverage. Only a metal atom that is added, bare or in a complex, may bond to spectators, and not if one of its ligands is their like. Any other bond to one counts as another species, and so as another step. Whether such a layer would form, or last at a process's temperature, isn't tested here. Each reactant and product is at its lowest found, in a cell of its own with the whole layer. But SiH4* was sought by landing the free molecule, so a lower form may lie behind a barrier. A path may pass through such a form, and the values still count from the given one.", "the_layer_alone_in_rev-vdW-DF2": {"copies_by_their_bonds": {"C to 1 Mo": 4}}, "search": "The learned potential PET-MAD began 18 scans and 40 guesses with the bonds half made, tried tops in 64 further arrangements of the spectators, and refined the lowest. DFT tried 3 of its lowest paths, and a lower one may exist. Moves between sites, of the spectators too, are taken to be faster than the step.", "known_errors": ["Against 15 barriers of small molecules on Ru, Rh, Ir and NiAl, derived from measurements (three are those of functionals that match molecular beams, one of them RPBE), the mean absolute error was 0.41 eV (46% of the mean size) in rev-vdW-DF2, 0.50 (55%) in r²SCAN+rVV10, 0.35 (39%) in optB88-vdW and 0.16 (18%) in RPBE. On average rev-vdW-DF2 put the 7 from the gas 0.56 eV (77%) too low, the 5 splittings on the surface 0.29 eV (31%) too low and the 3 recombinations 0.28 eV (22%) too high. In rev-vdW-DF2, 29 differences between them of over 0.2 eV (0.87 on average) were 58% off, and 86% had the right sign. So rev-vdW-DF2 missed our pass mark (0.2 eV and 25%, with differences under 50% off and 85% right in sign). RPBE met it. Trends between faces are barely tested. No measured case had a halogen, a precursor or a large ligand, or was on Mo or a silicide.", "That check is of clean faces. Among spectators only two values were checked, water's binding among O on Ru and CO's barrier to burning among O on Rh (with 0.44 of a layer, against the measured 0.5), and the mean absolute error was 0.18 eV (20% of the mean size) in rev-vdW-DF2, 0.33 (37%) in r²SCAN+rVV10, 0.18 (21%) in optB88-vdW and 0.27 (30%) in RPBE. These are too few for a pass.", "A lower arrangement may exist. A fragment that is no step's reactant has seldom had such a start.", "Of 161 random states and tops on covered faces, a search twice as long from another seed found one lower by over 0.1 eV for 29 (18%), by 1.12 eV at most, and only a higher one for 25. It found one for 1 of the 2 that had none.", "In 14 random cases with no spin in the narrower cells, VASP's r²SCAN+rVV10 gave the saddles' heights over their two ends within 0.008 eV of this program's on average (1.0% of their mean size), and 0.04 eV at worst."], "outcome": "The top is a saddle that was converged on DFT's forces, with a negative curvature along its mode. DFT relaxations from its two sides gave the structures before and after it. Those could stop at 0.05 eV/Å, so either may be a shelf and no true minimum.", "top_above_the_reactants_eV": {"covered": {"rev-vdW-DF2": 0.2, "r²SCAN+rVV10": 0.22, "optB88-vdW": 0.2, "RPBE": 0.24, "range": "0.04 eV, 19% of their mean size (0.02 eV without RPBE)"}, "clean": {"rev-vdW-DF2": 0.2, "r²SCAN+rVV10": 0.23, "optB88-vdW": 0.21, "RPBE": 0.2}}, "top_above_the_free_molecule_eV": {"covered": {"rev-vdW-DF2": -1.19, "r²SCAN+rVV10": -1.29, "optB88-vdW": -1.04, "RPBE": -0.58, "range": "0.71 eV, 69% of their mean size (0.25 eV without RPBE)", "signs": "agree"}, "clean": {"rev-vdW-DF2": -1.19, "r²SCAN+rVV10": -1.29, "optB88-vdW": -1.05, "RPBE": -0.63}}, "top_above_the_products_eV": {"covered": {"rev-vdW-DF2": 0.09, "r²SCAN+rVV10": 0.16, "optB88-vdW": -0.03, "RPBE": 0.05, "range": "0.19 eV, of values near zero (0.19 eV without RPBE)"}, "clean": {"rev-vdW-DF2": 0.07, "r²SCAN+rVV10": 0.17, "optB88-vdW": -0.04, "RPBE": -0.03}}, "reaction_energy_eV": {"covered": {"rev-vdW-DF2": 0.11, "r²SCAN+rVV10": 0.06, "optB88-vdW": 0.23, "RPBE": 0.19, "range": "0.17 eV, 115% of their mean size (0.17 eV without RPBE)", "signs": "agree"}, "clean": {"rev-vdW-DF2": 0.13, "r²SCAN+rVV10": 0.06, "optB88-vdW": 0.25, "RPBE": 0.23}}, "rise_of_the_top_from_the_clean_face_eV": {"rev-vdW-DF2": 0.0, "r²SCAN+rVV10": -0.01, "optB88-vdW": 0.0, "RPBE": 0.06, "range": "0.07 eV, of values near zero (0.01 eV without RPBE)", "signs": "too near zero to tell"}, "entrance": "PET-MAD pressed the molecule through the layer onto the slab and lifted it off in several ways, and DFT relaxed only the highest point of the lowest one or two, with the height of its centre held and springs that keep its bonds from stretching far, which can raise it. A point whose layer then moved by over 0.8 Å is passed over, so the easiest way in may be lower. It lay 4.5 Å from the slab, and at -0.07 eV against the free molecule in rev-vdW-DF2. So no clear barrier over the gas was seen, but the potential may hide one further in. The layer moved by up to 0.3 Å in that relaxation, so a point further in may lie higher.", "rates": {"about": "By transition-state theory, at kT/h over the highest in free energy of the top and the two sides, with no tunnelling, diffusion or count of equivalent paths. Where two fragments meet, a constant is per site, and is to be multiplied by both coverages. The adsorbate's atoms vibrate harmonically on a rigid slab, with imaginary modes and those under 50 cm⁻¹ raised to that, which understates the entropy of what is loosely bound. They leave out the layer's own vibrations and the entropy of its arrangements.", "°C": [200, 300, 400], "forward": {"rev-vdW-DF2_zero_point_change_to_the_top_eV": -0.07, "rev-vdW-DF2_prefactor_over_the_top_at_300_°C_per_s": "1.2e+13", "log10_rate_constant_per_s": {"rev-vdW-DF2": [11.7, 12.0, 12.2], "r²SCAN+rVV10": [11.4, 11.8, 12.0], "optB88-vdW": [11.1, 11.5, 11.9], "RPBE": [11.2, 11.6, 11.9], "range": [0.6, 0.5, 0.3], "range_without_RPBE": [0.6, 0.5, 0.3]}}, "backward": {"rev-vdW-DF2_zero_point_change_to_the_top_eV": -0.03, "rev-vdW-DF2_prefactor_over_the_top_at_300_°C_per_s": "1.0e+13", "log10_rate_constant_per_s": {"rev-vdW-DF2": [12.3, 12.5, 12.6], "r²SCAN+rVV10": [11.5, 11.8, 12.0], "optB88-vdW": [13.0, 13.1, 13.1], "RPBE": [12.6, 12.8, 12.8], "range": [1.5, 1.3, 1.1], "range_without_RPBE": [1.5, 1.3, 1.1]}}, "from_the_gas": {"about": "Of an ideal gas that is trapped at every collision, and then either leaves or takes this step, on 15 sites a nm². It assumes a free way to where the path begins, which may be a ready hole in the layer, so the real chance may be orders of magnitude lower.", "collisions_per_site_and_s_at_10_Pa": [14000.0, 13000.0, 12000.0], "log10_chance_per_collision_if_the_way_in_is_free": {"rev-vdW-DF2": [0.0, 0.0, 0.0], "r²SCAN+rVV10": [0.0, 0.0, 0.0], "optB88-vdW": [0.0, 0.0, 0.0], "RPBE": [0.0, 0.0, 0.0], "range": [0.0, 0.0, 0.0], "range_without_RPBE": [0.0, 0.0, 0.0]}}}, "in_rev-vdW-DF2": {"apart": {"SiH4*": "Si to 2 Mo and 2 Si; H to 1 Mo (×2)", "H*": "H to 3 Mo", "SiH3*": "Si to 2 Mo and 2 Si; H to 1 Mo (×2)"}, "along_the_path": {"before": {"eV_against_the_top_on_the_structures_mesh": -0.19, "parting_Si1–H4_Å": 1.71, "bonded": "Si to 2 Mo and 2 Si; H to 1 Mo (×2)"}, "top": {"eV_against_the_top_on_the_structures_mesh": 0.0, "parting_Si1–H4_Å": 2.34, "bonded": "Si to 2 Mo and 2 Si; H to 1 Mo (×2)"}, "after": {"eV_against_the_top_on_the_structures_mesh": -0.02, "parting_Si1–H4_Å": 2.66, "bonded": "Si to 2 Mo and 2 Si; H to 1 Mo; H to 1 Mo and 1 Si"}}, "at_the_top": {"bonds_to_the_slab_Å": {"Si1–Mo(s)": [2.56, 2.73], "Si1–Si(s)": [2.75, 2.78], "H3–Mo(s)": [1.85], "H4–Mo(s)": [1.81]}, "own_bonds_Å": {"Si1–H2": 1.5, "Si1–H3": 1.68, "Si1–H5": 1.5}, "bader_charge_e": -0.44, "bader_charges_e": {"Si1": 1.68, "H2": -0.63, "H3": -0.55, "H4": -0.31, "H5": -0.62}, "work_function_eV": {"the_layer_alone": 5.27, "with_it": 5.22}, "wavenumbers_cm-1": "498i 145 184 293 482 514 573 653 699 948 1274 1439 1545 2071 2087", "to_the_nearest_spectators_Å": ["Si1–C(l) 3.78", "Si1–C(l) 3.87", "H4–C(l) 4.20"], "structure_Å": "Si1 0.00 0.00 1.71; H2 1.17 0.26 2.61; H3 -0.52 1.57 1.41; H4 0.91 -2.08 1.14; H5 -1.14 -0.28 2.65; Mo(s) 0.37 -1.36 -0.43; Mo(s) -0.43 1.64 -0.44; Si(s) -2.04 -0.56 -0.05; Si(s) 1.98 0.82 -0.06; C(l) 3.61 -1.12 1.55; C(l) -3.60 1.41 1.58; C(l) 4.48 -4.24 1.61"}}, "notes": ["Where a top lies below the reactants or the products, the barrier is only the rise to the higher of those."], "run_times": ["a search for a fragment's layers with the learned potential PET-MAD (112 atoms): 2,717 s on 16 vCPUs (AMD EPYC).", "anneals by molecular dynamics, and relaxations with a learned potential, and not DFT (80 atoms): 145 s on one shared H100.", "relaxations with a learned potential, and not DFT (80 atoms): 2 s on one shared H100.", "rev-vdW-DF2 relaxation of a slab in our DFT code, 4 runs (80 atoms): 59 to 157 s each on 16 vCPUs (AMD EPYC).", "rev-vdW-DF2 single point on a slab in our DFT code, with a search for lower electronic states, 3 runs (80 to 85 atoms): 21 to 355 s each on 16 vCPUs (AMD EPYC, Intel Xeon).", "a search for a fragment's poses with the learned potential PET-MAD (77 atoms): 244 s on 16 vCPUs (AMD EPYC).", "a search for a step's saddles with the learned potential PET-MAD, 2 runs (77 to 85 atoms): 638 to 805 s each on 16 vCPUs (AMD EPYC).", "a search for a fragment's poses among spectators with the learned potential PET-MAD (85 atoms): 699 s on 16 vCPUs (Intel Xeon).", "rev-vdW-DF2 search for a saddle and its ends in our DFT code, with the learned potential PET-MAD choosing the steps (85 atoms): 566 s on 16 vCPUs (AMD EPYC).", "r²SCAN+rVV10 single point on a slab in our DFT code, with a search for lower electronic states, 2 runs (80 to 85 atoms): 187 to 320 s each on 16 vCPUs (AMD EPYC, Intel Xeon).", "optB88-vdW single point on a slab in our DFT code, with a search for lower electronic states, 2 runs (80 to 85 atoms): 62 to 109 s each on 16 vCPUs (AMD EPYC, Intel Xeon).", "RPBE single point on a slab in our DFT code, with a search for lower electronic states, 2 runs (80 to 85 atoms): 64 to 92 s each on 16 vCPUs (AMD EPYC, Intel Xeon).", "rev-vdW-DF2 force constants of an adsorbate by finite differences in our DFT code (85 atoms): 397 s on 16 vCPUs (AMD EPYC)."]}